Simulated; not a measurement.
{"formula": "Cs2Pt", "space_group": "P6_3/mmc", "property": "electric field gradients and quadrupole couplings", "method": {"name": "r²SCAN", "program": "dft", "known_error": "In our tests on 74 crystals, 83 quadrupole couplings of various elements lay typically 10% from the measured ones, and within 25% four times in five, though small ones can be far off."}, "notes": ["The gradients are for atoms at rest. Vzz is the tensor's principal value of largest size. A coupling is the size of eQVzz/h, for the isotope's tabulated quadrupole moment Q (Stone, IAEA, INDC(NDS)-0833, 2021). A site's number counts its element's sites in the structure's order.", "Spin–orbit coupling is left out, which can move the gradients at and beside Pt. In our tests it moved some heavy elements' by next to nothing, and Bi's in Bi₂Se₃ by over half.", "The remaining notes are on the crystal's structure and ground state.", "A real form can lie above another if it is made at high pressure or temperature. DFT can also misrank two forms, as r²SCAN puts rutile above anatase, and hcp Co above bcc.", "In an intermetallic compound, boride, carbide or silicide of a transition metal, the gap in r²SCAN can be too wide as well as too narrow.", "With spin–orbit coupling a gap in r²SCAN is usually too narrow, so it needn't be nearer the real one than the gap without."], "structure": {"cell": {"a": 5.776, "c": 7.898}, "sites": [["Cs", "2a", 0, 0, 0], ["Cs", "2c", "1/3", "2/3", 0.25], ["Pt", "2d", "1/3", "2/3", 0.75]], "relaxed_in": "r²SCAN", "starting_structure": "a calculated one from the Materials Project"}, "values": {"sites": {"Cs1": {"Vzz_1e21_V_per_m2": 6.63, "asymmetry": 0.0, "Vzz_axis": "along c (towards a neighbouring Cs)", "isotope": "133Cs", "quadrupole_coupling_size_MHz": 0.55, "highest_NQR_line_MHz": 0.118}, "Cs2": {"Vzz_1e21_V_per_m2": -0.72, "asymmetry": 0.0, "Vzz_axis": "along c", "isotope": "133Cs", "quadrupole_coupling_size_MHz": 0.059, "highest_NQR_line_MHz": 0.013}, "Pt": {"Vzz_1e21_V_per_m2": null}}}, "ground_state": {"method": "r²SCAN", "program": "dft", "energy_above_hull_meV_per_atom": 66, "magnetic_order": "none"}, "notes_on_the_results": {"notes": ["In 10²¹ V/m², Vzz comes out as −2.76 (asymmetry 0.00) at Pt. That isn't given as a value, since it's what is left of large parts that cancel, on which our codes have disagreed.", "The remaining notes are on the crystal's structure and ground state.", "Another structure of this formula, one from our own calculations in space group Pnma, lies 35 meV per atom below the crystal."]}, "run_times": {"this_property": ["r²SCAN single point with electric field gradients (6 atoms, 245 k-points): 6 s on 4 vCPUs (AMD EPYC)."]}}